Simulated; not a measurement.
{"formula": "BaGdAgSe3", "space_group": "Cmcm", "property": "effective masses", "method": {"name": "r²SCAN+rVV10 without spin–orbit coupling or phonons, as the bare bands' conductivity masses, averaged over each edge's carriers at 300 K", "program": "The DFT code and BoltzTraP2 26.3.1", "known_error": "We have no test on magnets, whose masses depend strongly on the functional."}, "notes": ["A carrier's mass is the harmonic mean over directions.", "The distance to the next band is the least at one k-point, among the states within 0.1 eV of the edge.", "Spin–orbit coupling on its heavy atoms can change the masses markedly.", "The moments are held in their order, which a real crystal may have lost at 300 K. Another order, even of nearly the same energy, can halve or double a heavy mass.", "The remaining notes are on the crystal's structure and ground state.", "The gap in r²SCAN+rVV10 is typically 20 to 30% too narrow, by our tests.", "r²SCAN+rVV10 can choose the wrong magnetic order, or give one to a crystal that really has none."], "structure": {"cell": {"a": 4.273, "b": 14.118, "c": 10.734}, "sites": [["Ag", "4c", 0, 0.4691, 0.25], ["Ba", "4c", 0, 0.7501, 0.25], ["Gd", "4a", 0, 0, 0], ["Se", "4c", 0, 0.0793, 0.25], ["Se", "8f", 0, 0.3623, 0.0514]], "relaxed_in": "r²SCAN+rVV10", "starting_structure": "a calculated one, made by putting other elements into a structure from the Materials Project or the Crystallography Open Database and relaxing it with the learned potential PET-OMat"}, "values": {"electron_mass_mₑ": 0.79, "electron_masses_by_direction_mₑ": {"along a": 0.5, "along b": 1.1, "along c": 1.2}, "electron_density_of_states_mass_mₑ": 0.82, "effective_density_of_conduction_states_at_300_K_per_cm3": 1.9e+19, "distance_to_the_next_conduction_band_of_its_spin_eV": 0.22, "hole_mass_mₑ": 0.71, "hole_masses_by_direction_mₑ": {"along a": 0.44, "along c": 0.95, "along b": 1.1}, "hole_density_of_states_mass_mₑ": 0.77, "effective_density_of_valence_states_at_300_K_per_cm3": 1.7e+19, "distance_to_the_next_valence_band_of_its_spin_eV": 0.0}, "ground_state": {"method": "r²SCAN+rVV10", "program": "dft", "energy_above_hull_meV_per_atom": 0, "magnetic_order": "antiferromagnetic"}, "notes_on_the_results": {"notes": ["The magnetic cell is twice as large as the crystal's primitive cell. That folds the bands, so the next band can be the same one, brought from another wavevector."]}, "run_times": {"this_property": ["r²SCAN+rVV10 single point with band energies, 6 runs (24 atoms, 72 k-points, spin-polarised): from 1.9 min (bands at 32 k-points) to 8.4 min (bands at 320 k-points) on 16 vCPUs, summing to 28 min.", "BoltzTraP2, band interpolation and Boltzmann transport (24 atoms, 14 bands, 594 irreducible k-points): 18 s on 4 vCPUs (AMD EPYC).", "Together these used 7.5 vCPU-hours."]}}